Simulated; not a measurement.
{"formula": "MgS", "space_group": "Fm-3m", "property": "relaxed structure and ground state", "method": {"name": "r²SCANh", "program": "dft", "in_general": "The crystal is relaxed with density functional theory in a plane-wave PAW code, using r²SCANh, a hybrid of r²SCAN with a tenth of exact exchange, with spin. DFT starts from a learned potential's guess (PET-MAD or PET-OMat) where that lies near the starting structure, and from the starting structure too where the guess goes far. A few collinear magnetic orders are tried wherever a moment survives, and the relaxation keeps the starting symmetry unless such an order lowers it. All this is at 0 K, for perfectly ordered crystals, without zero-point energy, spin–orbit coupling, a Hubbard U or long-range dispersion forces. Here r²SCAN relaxes each crystal first and searches its magnetic orders. r²SCANh then relaxes it again on a coarser k-mesh, and its energy is corrected to the usual mesh by the change that r²SCAN shows between the two. That leaves an error of about 2 meV per atom in an insulator, and up to 20 in a metal. Where both functionals give a crystal no moments and a gap of over 0.15 eV, and r²SCAN shows that the coarser mesh displaces its structure, that is corrected in the same way."}, "values": {"volume_Å3_per_atom": 17.56, "density_g_per_cm3": 2.66, "formation_energy_eV_per_atom": -1.707, "band_gap_eV": 4.06, "least_direct_gap_eV": 5.24, "magnetic_order": "none"}, "structure": {"cell": {"a": 5.198}, "sites": [["Mg", "4a", 0, 0, 0], ["S", "4b", 0.5, 0.5, 0.5]], "relaxed_in": "r²SCANh", "starting_structure": "a measured one from the Crystallography Open Database", "before_relaxation": {"space_group": "Fm-3m", "cell": {"a": 5.203}, "sites": [["Mg", "4a", 0, 0, 0], ["S", "4b", 0.5, 0.5, 0.5]]}}, "measured": ["Measured at an unlisted temperature: a = 5.203 Å (Wyckoff, Crystal Structures, volume 1, 1963; COD 9008672). The relaxed volume is 0.3% smaller."], "notes_on_the_results": {"notes": ["Relaxed MgS: space group Fm-3m, 2 atoms in the primitive cell, 17.56 Å³ per atom, 2.66 g/cm³", "Neighbours: Mg has 6 S at 2.60 Å [MgS₆ octahedron]. S has 6 Mg at 2.60 Å. The shortest Mg–Mg distance is 3.68 Å.", "Formation energy: −1.707 eV per atom, from hcp Mg (space group P6_3/mmc) and orthorhombic S₈ (space group Fddd).", "Magnetism: no moments.", "r²SCAN had relaxed the crystal to 17.62 Å³ per atom.", "Band gap (r²SCANh): 4.06 eV, indirect, from Γ to X. The least direct gap is 5.24 eV, at Γ. On this structure r²SCAN's gap is 3.47 eV, and its least direct gap is 4.66 eV."]}, "run_times": {"this_calculation": ["r²SCAN single point, 4 runs (2 atoms): from 1 s to 2 s (both of those: 1,024 k-points) on 4 vCPUs, summing to 6 s.", "r²SCAN relaxation (2 atoms, 6×6×6 k-mesh, 3 steps): 2 s on 4 vCPUs (Intel Xeon).", "r²SCANh relaxation (2 atoms, 5×5×5 k-mesh, 3 steps): 6 s on 16 vCPUs (Intel Xeon).", "r²SCAN single point with band energies, 3 runs (2 atoms, 6×6×6 k-mesh): from 1 s (bands at 68 k-points) to 2 s (bands at 18 k-points) on 4 vCPUs, summing to 4 s.", "r²SCANh single point with band energies (2 atoms, 5×5×5 k-mesh, bands at 3 k-points): 8 s on 16 vCPUs (Intel Xeon).", "Together these used 4.5 vCPU-minutes."]}}